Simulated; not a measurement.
{"formula": "VPt3", "space_group": "I4/mmm", "property": "relaxed structure and ground state", "method": {"name": "PBE", "program": "dft", "in_general": "The crystal is relaxed with density functional theory in a plane-wave PAW code, using PBE, a GGA functional, with spin. DFT starts from a learned potential's guess (PET-MAD or PET-OMat) where that lies near the starting structure, and from the starting structure too where the guess goes far. A few collinear magnetic orders are tried wherever a moment survives, and the relaxation keeps the starting symmetry unless such an order lowers it. All this is at 0 K, for perfectly ordered crystals, without zero-point energy, spin–orbit coupling, a Hubbard U or long-range dispersion forces."}, "values": {"volume_Å3_per_atom": 14.97, "density_g_per_cm3": 17.64, "formation_energy_eV_per_atom": -0.463, "band_gap_eV": 0.0, "magnetic_order": "antiferromagnetic", "net_spin_moment_μB_per_formula_unit": 0.0, "largest_atomic_spin_moment_μB": 0.86}, "structure": {"cell": {"a": 3.889, "c": 7.919}, "sites": [["V", "2a", 0, 0, 0], ["Pt", "2b", 0, 0, 0.5], ["Pt", "4d", 0, 0.5, 0.25]], "relaxed_in": "PBE", "starting_structure": "a measured one from the Crystallography Open Database", "before_relaxation": {"space_group": "I4/mmm", "cell": {"a": 3.861, "c": 7.824}, "sites": [["V", "2a", 0, 0, 0], ["Pt", "2b", 0, 0, 0.5], ["Pt", "4d", 0, 0.5, 0.25]]}}, "measured": ["Measured at an unlisted temperature: a = 3.861 Å and c = 7.824 Å (Dwight et al., Acta Crystallographica 14, 75, 1961; COD 2311011). The relaxed volume is 2.7% larger."], "notes_on_the_results": {"notes": ["Relaxed VPt₃: space group I4/mmm, 4 atoms in the primitive cell, 14.97 Å³ per atom, 17.64 g/cm³", "Neighbours: V has 12 Pt (4 at 2.75 and 8 at 2.77 Å) [cuboctahedron]. Pt1 has 4 V at 2.75 Å and 8 Pt at 2.77 Å [cuboctahedron]. Pt2 has 8 Pt (4 at 2.75 and 4 at 2.77 Å) and 4 V at 2.77 Å [cuboctahedron]. The shortest V–V distance is 3.89 Å.", "Formation energy: −0.463 eV per atom, from bcc V (space group Im-3m) and fcc Pt (space group Fm-3m).", "Magnetism: antiferromagnetic, with no net moment. Spins are opposed in all of the V–V pairs at 3.89 Å and in half at 4.82 Å. The spins form alternating (110) layers, 2.7 Å apart. The moments within atomic spheres, whose radii are about 0.4 of each atom's shortest bond and so grow with it, are V ±0.86, Pt1 ±0.05 μB.", "This is the lowest state found from five collinear starts. On the structure relaxed from parallel spins, rougher runs with fewer k-points give the states these energies in meV per V, by the share of V–V pairs that are opposed: this order (all at 3.89 Å and half at 4.82 Å), −10.3; none at 3.89 Å and all at 4.82 Å (0.7 μB on V), −1.6; parallel, 0; no moments, +14.5. With the full k-points, and relaxed only where that promised a gain, this state lies 10.9 meV per V below parallel spins. This order promised next to none, so its structure is the one to which the parallel start relaxed.", "Band gap (PBE): none, so it is a metal. The density of states at the Fermi level, averaged over about 0.1 eV, is 0.84 per eV per atom."]}, "run_times": {"this_calculation": ["The learned potential PET-OMat, first guess at the structure, which DFT may not use (4 atoms): 9 s on 4 vCPUs (Intel Xeon).", "PBE single point, 5 runs: from 3 s (4 atoms, 147 k-points, spin-polarised) to 15 s (8 atoms, 300 k-points, spin-polarised, light settings) on 4 vCPUs, summing to 35 s.", "PBE single point (8 atoms, 1,728 k-points, spin-polarised): 22 s on 16 vCPUs (AMD EPYC).", "PBE relaxation (4 atoms, 600 k-points, spin-polarised, 5 steps): 9 s on 4 vCPUs (AMD EPYC).", "PBE relaxation (4 atoms, 3,456 k-points, spin-polarised, 4 steps): 10 s on 16 vCPUs (AMD EPYC).", "PBE single point (8 atoms, 300 k-points, spin-polarised, light settings): 57 s on 4 vCPUs (Intel Xeon).", "PBE single point with band energies (8 atoms, 1,728 k-points, bands at 296 k-points, spin-polarised): 27 s on 16 vCPUs (Intel Xeon).", "Together these used 23 vCPU-minutes."]}}